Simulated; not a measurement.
{"formula": "CeMgRuRh", "space_group": "Pmmm", "property": "electric field gradients and quadrupole couplings", "method": {"name": "r²SCAN", "program": "dft", "known_error": "In our tests on 74 crystals, 83 quadrupole couplings of various elements lay typically 10% from the measured ones, and within 25% four times in five, though small ones can be far off."}, "notes": ["The gradients are for atoms at rest. Vzz is the tensor's principal value of largest size. A coupling is the size of eQVzz/h, for the isotope's tabulated quadrupole moment Q (Stone, IAEA, INDC(NDS)-0833, 2021).", "Spin–orbit coupling is left out, which can move the gradients at and beside Ce. In our tests it moved some heavy elements' by next to nothing, and Bi's in Bi₂Se₃ by over half.", "The remaining notes are on the crystal's structure and ground state.", "r²SCAN leaves the 4f electron of trivalent Ce at the Fermi level, which can make an insulator a metal. A partly filled 4f shell has several states in r²SCAN, and a calculation can end in one that is up to 0.1 eV per atom above the lowest."], "caution": "Some of these results are doubtful; see the notes after them.", "values": {"sites": {"Ce": {"Vzz_1e21_V_per_m2": null}, "Mg": {"Vzz_1e21_V_per_m2": -0.61, "asymmetry": 0.26, "Vzz_axis": "along a", "isotope": "25Mg", "quadrupole_coupling_size_MHz": 2.94, "highest_NQR_line_MHz": 0.87}, "Ru": {"Vzz_1e21_V_per_m2": -11.5, "asymmetry": 0.47, "isotope": "101Ru", "quadrupole_coupling_size_MHz": 128, "highest_NQR_line_MHz": 37.0}, "Rh": {"Vzz_1e21_V_per_m2": -8.44, "asymmetry": 0.38}}}, "structure": {"cell": {"a": 3.5, "b": 4.319, "c": 4.599}, "sites": [["Ce", "1a", 0, 0, 0], ["Mg", "1g", 0, 0.5, 0.5], ["Ru", "1f", 0.5, 0.5, 0], ["Rh", "1d", 0.5, 0, 0.5]], "relaxed_in": "r²SCAN", "starting_structure": "a calculated one from the Alexandria database"}, "ground_state": {"method": "r²SCAN", "program": "dft", "energy_above_hull_meV_per_atom": 35, "magnetic_order": "none"}, "notes_on_the_results": {"notes": ["In 10²¹ V/m², Vzz comes out as −10.0 (asymmetry 0.97) at Ce. That isn't given as a value, since the f shell may be partly filled, and this calculation can't be relied on for which of its orbitals are filled.", "At Ru and Rh, a coarser mesh of k-points may change the gradient by up to a quarter, or by 0.04 × 10²¹ V/m² where it is small.", "Where the asymmetry is near 1, Vzz's sign and axis say little."]}, "run_times": {"this_property": ["r²SCAN single point with electric field gradients, 2 runs (4 atoms): 35 s (5,712 k-points) and 2.0 min (14,076 k-points) on 16 vCPUs (Intel Xeon)."]}}